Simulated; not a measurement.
{"film": "amorphous In–Ga–Zn oxide (In:Ga:Zn = 1:3:6)", "defect": "one added H", "method": "Plane-wave PAW DFT in VASP 6.6.1, with the potentials In_d, Ga_d_GW, Zn, O and H, at 450 eV, in a periodic amorphous cell of about 72 metal atoms, made self-consistent at the one k-point (¼, ¼, ¼). Each run begins with a rough one in PBEsol, which in a charged cell gives a BRMIX warning, as it starts from neutral atoms. Every run is a single point at a structure that r²SCAN relaxed in our DFT code, in a cell that a learned potential had quenched. A defect's structure is a minimum from a search about one site. It needn't be the lowest there, nor its charge the stable one. The cell has one defect for about 100 O, and a uniform background cancels any charge. Its O are matched to the perfect film's by the least movement, which also names any vacant site, and a distance from the defect is from the nearest of that site and its H. r²SCAN and LAK are meta-GGAs, and HSE06 is a screened hybrid. A shift is a core electron's binding energy, as XPS sees it, less its element's mean in the perfect cell. An initial-state shift has no hole, and is that of the depth of r²SCAN's 1s level, for the metals too. A shift with the hole comes from the cost in total energy of taking an electron from one atom's O 1s, In 3d, Ga 2p or Zn 2p shell and out of the cell, while the valence electrons relax, without spin, and the atoms and the other core electrons are held. That cost less the 1s level's depth is set against its mean over eight O, or two atoms of that metal, drawn at random from the perfect cell, and the difference is added to the initial-state shift. A defect's cell is aligned with the perfect one on the levels of the half of the atoms that lie furthest from the defect. The atoms described are any hydroxyl's O, the nearest metal to any H on metal and, where electrons are trapped, the nearby metal or pair of metals whose spheres gain most s electrons in r²SCAN. Beside an H, those must also match the metals that hold the electrons in our DFT code. If that leaves no O or no metal, the most changed one is added, which is that within 4 Å whose 1s level the defect moves most, up or down. In, Ga and Zn count as bonded to O within 2.65, 2.35 and 2.5 Å, and to H within 2.45, 2.2 and 2.25, and H to O within 1.3.", "film's_making": "The film is modelled by 8 cubic, periodic and stoichiometric cells of 154 atoms, with no surface and no hydrogen of their own. A learned potential cooled each from a melt, at 10 K/ps from 1,900 to 700 K, at no pressure. r²SCAN relaxed the cells to zero pressure, though a cube keeps a shear stress of about 1 GPa, and aged them: it put a vacancy (neutral, and +2) or a proton at each O, or a hydride beside each metal atom, relaxed, undid that and relaxed again, and kept any form that was over 0.04 eV lower with no O–O or metal–metal bond. A wider search can still find lower ones. A sputtered or ALD film isn't made so, and its structure may differ.", "known_errors": "An initial-state shift can have the wrong sign beside a defect: in our first 450 or so defects, r²SCAN's hole added 0.4 to 1.0 eV at a hydroxyl, and took 0.3 to 1.0 eV from a metal with trapped electrons, 0.2 ± 0.1 from a hydride's metal and 0.1 ± 0.2 from an O beside a vacancy. Beside a charged defect that was alone, with no free carriers, the shifts would be roughly 0.2 eV higher for each positive charge and lower for each negative one, which can be 100% of them, and that isn't added. The few drawn atoms leave the zero of the shifts with a hole unsure by about 0.04 eV, or 8% of a shift of 0.5 eV. In five defects' cells, a cutoff of 600 eV or four k-points moved r²SCAN's shifts by at most 0.01 eV, or 2% of their mean size. Between gases, such shifts were within about 5% of those of PySCF with all electrons, though each metal had only two or three gases. No larger cell was tried, and no second code has repeated a film.", "lab_check": "Against hydroxyls' measured O 1s shifts in eight crystalline hydroxides and oxyhydroxides, r²SCAN's were 14% (0.16 eV) off on average, mostly too small, which passes our bar of 25%. LAK's and HSE06's were 12% off. In amorphous InGaZnO₄, ZnGa₂O₄ and ZnAl₂O₄, seven separations of O 1s from a metal's line, less the same in that metal's own oxide, were 92% (0.23 eV) off in r²SCAN, which misses that bar, though the sources themselves scatter by 0.1 to 0.3 eV. The shifts of metal–metal bonds in GaSe and InSe had the right sign and were 33% too small, but are too few for a test. No shift at a vacancy or a hydride was checked.", "series": "XPS shifts: added H atoms in amorphous In–Ga–Zn oxide (In:Ga:Zn = 1:3:6)", "cell": {"name": "cell 5, site 132", "atoms_with_no_defect": "In7 Ga21 Zn42 O84", "side_Å": 12.36, "film's_density_g/cm³": 5.44}, "charge": "−1", "hydrogen_is": "a hydroxyl", "atoms_within_4_Å_of_the_defect_or_described_below,_by_their_numbers_in_this_cell,_xyz_in_Å": "H 154: 0.00 0.00 0.00; O 82: -0.76 -0.46 -0.40; O 116: 1.73 -0.18 0.53; O 151: 0.37 2.37 -0.47; Zn 55: -0.98 -0.06 -2.36; Zn 62: -2.56 -0.44 0.37; Zn 48: 1.17 -0.90 2.20; Ga 18: 2.07 -1.56 -0.65; Zn 36: 2.21 1.37 -0.73; Zn 59: -0.61 -2.68 0.22; In 6: 0.25 2.25 1.70; O 137: 0.87 -2.85 -1.10; Zn 50: -1.69 2.52 -1.05; O 104: 2.60 -0.33 -1.95; O 114: 0.12 -2.59 2.04; O 121: -2.53 1.03 -2.04; O 132: -0.08 -0.18 3.43; O 101: -2.52 -2.38 -0.08; O 83: 0.28 1.01 -3.35; Ga 26: -1.75 1.02 2.94; O 109: -2.61 -0.54 2.40; O 144: -1.22 -1.84 -3.10; Zn 68: -1.30 -1.85 3.28", "about_this_form": ["Its H is bonded as at charge +1, and metals nearby trap the two further electrons. Except in Ga-rich films with no In, such forms nearly always lie over their site's form at +1 in HSE06, even with the Fermi level at the conduction edge.", "The film doesn't go back once this defect is undone, so its changes include a lasting rearrangement."], "atoms": [{"line": "O 1s of atom 82", "is": "a hydroxyl's O", "neighbours_(and_how_many_O_each_metal_has)": "Zn at 1.95 Å (4 O), Zn at 2.02 Å (4 O), Zn at 2.30 Å (5 O); H at 0.974 Å", "from_the_defect_Å": 0.97, "in_the_perfect_film": "Zn at 1.97 Å (4 O), Ga at 2.02 Å (5 O), Zn at 2.10 Å (5 O), In at 2.16 Å (6 O)", "moved_from_there_Å": 2.35, "initial-state_shift_in_r²SCAN_eV": 0.34, "of_which_the_change_from_the_perfect_film_eV": 0.68, "shift_with_the_hole_eV": {"r²SCAN": 0.85, "LAK": 0.97, "HSE06": 0.81}}, {"line": "In 3d of atom 6", "is": "a metal with a share of the trapped electrons", "neighbours": "O at 2.14, 2.18 and 2.23 Å; nearest metal Ga at 2.65 Å", "from_the_defect_Å": 2.83, "in_the_perfect_film": "O at 2.09, 2.12, 2.16, 2.23, 2.25 and 2.53 Å; nearest metal Ga at 3.01 Å", "moved_from_there_Å": 0.4, "s_electrons_gained_in_r²SCAN": 0.22, "initial-state_shift_in_r²SCAN_eV": 0.44, "of_which_the_change_from_the_perfect_film_eV": 0.26, "shift_with_the_hole_eV": {"r²SCAN": -0.14, "LAK": -0.13, "HSE06": -0.21}}, {"line": "Ga 2p of atom 26", "is": "a metal with a share of the trapped electrons", "neighbours": "O at 1.86, 1.90, 1.99 and 2.11 Å; nearest metal In at 2.65 Å", "from_the_defect_Å": 3.57, "in_the_perfect_film": "O at 1.85, 1.92, 1.92, 2.02 and 2.03 Å; nearest metal Zn at 2.83 Å", "moved_from_there_Å": 0.26, "s_electrons_gained_in_r²SCAN": 0.07, "initial-state_shift_in_r²SCAN_eV": 0.04, "of_which_the_change_from_the_perfect_film_eV": 0.11, "shift_with_the_hole_eV": {"r²SCAN": -0.5, "LAK": -0.56, "HSE06": -0.57}}], "other_atoms_within_4_Å": {"columns": "the atom (and its neighbours), its distance from the defect in Å, its initial-state shift in r²SCAN, and the change in that from the perfect film, in eV", "rows": ["O 116 (GaZn2, was InGaZn2) 1.82 -0.09 0.06", "O 151 (In2Zn2) 2.44 0.16 0.52", "Zn 55 (4 O, was 3 O) 2.56 -0.40 -0.69", "Zn 62 (4 O) 2.62 0.12 0.14", "Zn 48 (4 O) 2.65 0.01 -0.16", "Ga 18 (4 O) 2.67 0.18 -0.01", "Zn 36 (5 O) 2.70 0.17 0.32", "Zn 59 (5 O, was 4 O) 2.75 -0.07 -0.42", "O 137 (GaZn3) 3.18 0.30 -0.05", "Zn 50 (4 O, was 5 O) 3.22 0.06 0.54", "O 104 (GaZn3) 3.26 0.26 -0.19", "O 114 (Zn4) 3.30 -0.38 -0.65", "O 121 (InZn2) 3.41 -0.49 -0.34", "O 132 (GaZn3, was InGaZn2) 3.44 -0.24 -0.45", "O 101 (Zn4) 3.46 -0.12 -0.65", "O 83 (GaZn2) 3.51 -0.32 0.07", "O 109 (GaZn3) 3.59 -0.03 0.19", "O 144 (InZn3) 3.81 -0.04 -0.15", "Zn 68 (5 O, was 4 O) 3.98 -0.19 -0.51"]}, "initial-state_shifts_in_r²SCAN_of_the_cell's_83_O_other_than_a_hydroxyl's": {"mean_change_from_the_perfect_film_of_the_11_within_4_Å_eV": -0.15, "greatest_eV": {"here": 0.98, "at_the_same_sites_in_the_perfect_film": 1.12}, "number_over_+0.8_eV": {"here": 1, "at_the_same_sites_in_the_perfect_film": 2}}, "rough_addition_to_the_shifts_beside_the_defect_if_it_were_alone,_with_no_background_or_free_carriers,_as_a_point_charge_in_the_film's_calculated_static_permittivity_eV": -0.24, "mean_seconds_for_one_hole_on_16_vCPUs,_with_the_last_two_starting_from_r²SCAN's_orbitals": {"the start in PBEsol": 199, "r²SCAN": 245, "LAK": 287, "HSE06": 2428}, "run_times": ["r²SCAN ground state, with core levels and field gradients, in VASP, 2 runs (154 to 155 atoms): 348 to 549 s each on 16 vCPUs (AMD EPYC).", "single points with a core hole in r²SCAN, then LAK, then HSE06, in VASP, 3 runs (155 atoms): 2,949 to 3,435 s each on 16 vCPUs (AMD EPYC).", "LAK ground state, with core levels and field gradients, in VASP (155 atoms): 374 s on 16 vCPUs (AMD EPYC).", "HSE06 ground state, with core levels and field gradients, in VASP (155 atoms): 2,289 s on 16 vCPUs (Intel Xeon)."]}